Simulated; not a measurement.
{"formula": "Ca2SBr2", "space_group": "R-3m", "property": "Bader charges", "method": {"name": "r²SCAN+rVV10, with Bader's analysis of the density", "program": "our DFT code", "known_error": "In our tests on over 100 crystals, our DFT code's and VASP's mean charges of an element differed by 0.01 e in the median, and by about 0.3 e at most, in perchlorates, where our DFT code's match a calculation with all the electrons."}, "notes": ["A Bader charge is not an oxidation state: in a salt it's usually smaller, and in an alloy it also counts how the atoms share the space.", "Our own script averages the atoms' charges, and gives any maximum of the density on a bond between two like atoms of a non-metal or metalloid to those atoms.", "The remaining notes are on the crystal's structure and ground state.", "The gap in r²SCAN+rVV10 is typically 20 to 30% too narrow, by our tests."], "values": {"mean_charges_e": {"Ca": 1.53, "S": -1.53, "Br": -0.77}, "mean_basin_volumes_Å3": {"Ca": 13.4, "S": 33.6, "Br": 39.7}}, "structure": {"cell": {"a": 4.105, "c": 28.835}, "sites": [["Ca", "6c", 0, 0, 0.3895], ["S", "3a", 0, 0, 0], ["Br", "6c", 0, 0, 0.2213]], "relaxed_in": "r²SCAN+rVV10", "starting_structure": "a calculated one from the Alexandria database"}, "ground_state": {"method": "r²SCAN+rVV10", "program": "our DFT code", "energy_above_hull_meV_per_atom": 9, "magnetic_order": "none"}, "run_times": {"this_property": ["Our DFT code, r²SCAN+rVV10 single point with Bader charges (5 atoms, 338 k-points): 7 s on 4 vCPUs (AMD EPYC)."]}}